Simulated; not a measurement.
{"fragment": "RhO(acac)", "formula": "RhC5H7O3", "abbreviations": {"acac": "acetylacetonate, C5H7O2"}, "face": "Rh(111)", "about": "Part of a network of reactions for the thermal atomic layer deposition of Rh on itself. The slab was cut from the crystal at rev-vdW-DF2's lattice (a = 3.811 Å), and is 6.6 Å thick, with its lowest 50% of atoms held. In rev-vdW-DF2's tests of this slab with Cl, CO and an adatom, a finer k-mesh than the energies' moved an energy of adsorption by up to 0.01 eV (0.6%), a wider cell (where the site was the same) by 0.04 eV (2.1%), and more held layers by 0.06 eV (3.0%), where the percentages are of those energies' mean size. The clean slab has no moment in rev-vdW-DF2, but r²SCAN+rVV10 has a magnetic state that is 3 meV an atom lower, which isn't used.", "method": "Plane-wave PAW DFT. rev-vdW-DF2 made the structures and vibrations, from starts that learned potentials proposed, and r²SCAN+rVV10, optB88-vdW and RPBE are single points on those structures. optB88-vdW is close kin to rev-vdW-DF2, so their agreement shows little, and RPBE has no dispersion, so it binds large fragments too weakly. A star marks what is adsorbed. Each fragment is alone in its cell on a clean face, where a film that grows is crowded and rough. Energies are electronic, with no zero-point energy unless they say so. The slab is Rh64, with its lowest 32 atoms held, in a cell of 1.01 nm² by 25 Å, with a dipole correction. Its k-mesh is 2×2 shifted for structures and 3×3 shifted for energies, which are extrapolated from a Gaussian smearing of 0.2 eV. Each energy had a search for lower electronic states. rev-vdW-DF2's also tested for a magnet, and the other methods have spin only where it found one. Free molecules and solids were relaxed in rev-vdW-DF2 too, in cells and meshes of their own, and each method has one cutoff for them and the slab. Atoms count as bonded within 1.22 times the sum of their covalent radii plus 0.1 Å, and hollows of different stacking aren't told apart. Wavenumbers are with the slab held still, so by the reduced mass the stretch of a bond to one of its atoms is too low, by up to about half where that atom is much the lighter.", "search": "The learned potential PET-MAD relaxed 64 starts, which were made by docking it at random sites. It then tried 32 changes to the lowest. Another learned potential relaxed 96 more starts. DFT relaxed 5 of the proposed structures.", "known_errors": ["Against 9 binding energies of H, O and small molecules on Ru, Rh and Ir, derived from measurements, the mean absolute error was 0.33 eV (29% of the mean size) in rev-vdW-DF2, 0.49 (43%) in r²SCAN+rVV10, 0.33 (29%) in optB88-vdW and 0.29 (25%) in RPBE. In rev-vdW-DF2, all of them were too strong. RPBE's error is mostly that of NH₃ and two alkanes, which it binds too weakly or not at all. In rev-vdW-DF2, 7 differences between them of over 0.2 eV (0.61 on average) were 25% off, and 100% had the right sign. So rev-vdW-DF2 missed our pass mark (0.2 eV and 25%, with differences under 50% off and 85% right in sign). Trends between faces are barely tested. No measured case had a halogen, a precursor or a large ligand, or was on Mo or a compound.", "In all 26 whole reactions that were checked against tabulated enthalpies (of metal halides, carbonyls and RuO₄), all four methods put the way from the gaseous precursor to the film too far uphill, by a mean 1.6 to 1.9 eV a molecule (47% to 57% of the mean size). Their spread doesn't show this error, and how it's shared among the steps is unknown.", "A random 75 early fragments were searched again, about three times as hard and from another seed. In rev-vdW-DF2 that found a state over 0.1 eV lower (3% of a mean formation energy) in 6 of them, by at most 0.8 eV. The larger ones among them had had about 50 to 65 starts on PET-MAD, where later ones have 112."], "first_starts_that_became_something_else_on_PET-MAD": {"RhO* + acac*": 1, "RhHO(CH3C(O)CC(CH3)O)*": 1}, "formation_energy_eV": {"reaction": "Rh(solid) + 5 CH4(g) + 3 H2O(g) → RhO(acac)* + 9.5 H2(g)", "rev-vdW-DF2": 5.45, "r²SCAN+rVV10": 5.8, "optB88-vdW": 5.11, "RPBE": 8.02, "range": "2.91 eV, 48% of their mean size (0.69 eV without RPBE)", "signs": "agree"}, "in_rev-vdW-DF2": {"bonded": "Rh to 3 Rh; C to 1 Rh; O to 2 Rh", "bonds_to_the_slab_Å": {"Rh1–Rh(s)": [2.53, 2.62, 2.75], "C8–Rh(s)": [2.23], "O16–Rh(s)": [2.02, 2.03]}, "own_bonds_Å": {"C2–C6": 1.5, "Rh1–O7": 2.06, "C6–O7": 1.27, "C6–C8": 1.45, "C8–C10": 1.47, "C10–C11": 1.5, "Rh1–O15": 2.08, "C10–O15": 1.26, "Rh1–O16": 1.94}, "bader_charge_e": -0.48, "bader_charges_e": {"Rh1": 0.69, "C2": 0.0, "C6": 0.78, "O7": -1.08, "C8": -0.12, "C10": 0.81, "C11": 0.0, "O15": -1.06, "O16": -0.78}, "work_function_eV": {"clean": 5.43, "with_it": 4.45}, "d_band_centre_of_the_bonded_atoms_when_clean_eV": -1.77, "largest_move_of_a_slab_atom_Å": 0.19, "wavenumbers_cm-1": "46 77 83 86 98 128 141 151 170 188 233 244 257 283 326 388 438 441 488 505 562 592 659 834 893 922 974 981 991 1000 1154 1208 1329 1337 1353 1392 1399 1416 1417 1456 1501 2924 2924 2984 2991 3020 3031 3046", "poses_and_their_eV_above_it_on_the_structures_mesh": [["Rh to 3 Rh; C to 1 Rh; O to 2 Rh", 0.0], ["Rh to 3 Rh; C to 1 Rh; O to 2 Rh", 0.03], ["Rh to 3 Rh; C to 1 Rh; O to 2 Rh", 0.06], ["Rh to 3 Rh; C to 1 Rh (×2); O to 2 Rh", 0.08], ["Rh to 3 Rh; C to 1 Rh (×2); O to 1 Rh; O to 2 Rh", 0.09]], "structure_Å": "Rh1 0.00 0.00 2.10; C2 -1.67 -3.83 3.26; H3 -1.74 -3.79 4.36; H4 -2.58 -4.32 2.87; H5 -0.79 -4.43 2.99; C6 -1.54 -2.43 2.75; O7 -0.37 -1.92 2.76; C8 -2.72 -1.66 2.41; H9 -3.66 -2.20 2.58; C10 -2.77 -0.29 2.93; C11 -4.09 0.25 3.40; H12 -4.09 1.34 3.37; H13 -4.92 -0.14 2.78; H14 -4.26 -0.08 4.44; O15 -1.75 0.42 3.14; O16 0.83 1.68 1.62; Rh(s) 0.19 -1.78 0.01; Rh(s) -1.22 0.55 -0.04; Rh(s) 1.60 0.58 0.11; Rh(s) -2.55 -1.78 0.19; Rh(s) 0.16 2.88 0.12"}, "run_times": ["a search for a fragment's poses with the learned potential PET-MAD (80 atoms): 346 s on 16 vCPUs (AMD EPYC).", "relaxations with a learned potential, and not DFT (80 atoms): 19 s on one shared H100.", "rev-vdW-DF2 relaxation of a slab, 6 runs (64 to 80 atoms): 27 to 243 s each on 16 vCPUs (AMD EPYC).", "rev-vdW-DF2 single point on a slab, with a search for lower electronic states, 3 runs (64 to 80 atoms): 18 to 391 s each on 16 vCPUs (AMD EPYC).", "r²SCAN+rVV10 single point on a slab, with a search for lower electronic states, 2 runs (64 to 80 atoms): 101 to 128 s each on 16 vCPUs (AMD EPYC).", "optB88-vdW single point on a slab, with a search for lower electronic states, 2 runs (64 to 80 atoms): 40 to 47 s each on 16 vCPUs (AMD EPYC).", "RPBE single point on a slab, with a search for lower electronic states, 2 runs (64 to 80 atoms): 29 to 43 s each on 16 vCPUs (AMD EPYC).", "rev-vdW-DF2 force constants of an adsorbate by finite differences in the DFT code, 3 runs (80 atoms): 468 to 513 s each on 16 vCPUs (AMD EPYC)."]}